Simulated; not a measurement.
{"material": "Tl(0001) on WSi₂(110) (molybdenum disilicide structure)", "family": "metal films on silicides and a germanide", "design": {"metal": "Tl(0001)", "substrate": "WSi2(110)"}, "interface": "Tl(0001) on WSi₂(110) (molybdenum disilicide structure)", "metal_structure": "hcp", "model": "A clean film on a clean face, at 0 K. It is strained to a common cell with at least six of its atoms to a layer, and never to a smaller one or a multiple of that, even where the two lattices match, so it usually meets the face at many different sites. The work of adhesion is the work to part them, or twice the metal's surface energy if that is less. The contact angle follows from it by the Young–Dupré equation.", "method": "r²SCAN+rVV10 with PAW at 450 eV, in the DFT code. The learned potential PET-MAD searched for the face's reconstruction and the film's placing, and DFT relaxed the lowest that it found, with the ceramic's lower half held and the film's outer layers rigid. There is no dipole correction. Each material's crystal and surface energy, and an insulator's band edges, were calculated once beforehand, and aren't among this design's timed runs.", "check_against_measurements": {"summary": "No measurement of wetting was found for these crystals, so the values are unchecked. On insulating oxides and halides, the same method's changes were 0.73 J/m² off, against 0.84 for predicting none.", "properties": {}}, "work_of_adhesion_J_per_m2": 0.94, "work_to_part_J_per_m2": 1.42, "work_to_part_before_sides_relax_J_per_m2": 1.58, "work_to_part_by_PET_MAD_J_per_m2": 1.34, "given_back_as_sides_relax_J_per_m2": {"film": 0.12, "ceramic": 0.04}, "contact_angle_degrees": 0, "metal_surface_energy_J_per_m2": 0.47, "ceramic_surface_energy_mean_of_both_faces_J_per_m2": 2.69, "first_layer_above_highest_ceramic_atom_angstrom": 2.64, "first_layer_to_nearest_ceramic_atom": {"Tl–W": {"least_angstrom": 2.9, "mean_angstrom": 3.23, "film_atoms": 7, "film_atoms_near_the_least": 4, "near_means_within_angstrom": 0.35}, "Tl–Si": {"least_angstrom": 2.79, "mean_angstrom": 2.99, "film_atoms": 7, "film_atoms_near_the_least": 6, "near_means_within_angstrom": 0.35}}, "in_the_top_angstrom_of_a_cell_of_the_bare_face": "2 Si and 1 W", "area_angstrom2": 70.7, "film_principal_strains": [-0.0178, -0.0249], "angle_as_laid_between_film_shortest_in_plane_bond_and_face_shortest_repeat_degrees": 19.0, "k_mesh": [3, 3, 1], "crystals": ["WSi₂ is indexed in I4/mmm, with a = 3.205 Å, c = 7.796 Å, as DFT relaxed it. It started from the Crystallography Open Database's entry 1532195, which PET-MAD relaxed first."], "structure_relaxed_by_PET_MAD": {"cell_angstrom": [[4.46, 7.838, 0.0], [-9.018, 0.0, 0.0], [0.0, 0.0, 29.274]], "elements": ["W", "W", "W", "W", "Si", "Si", "Si", "Si", "Si", "Si", "Si", "Si", "W", "W", "W", "W", "Si", "Si", "Si", "Si", "Si", "Si", "Si", "Si", "W", "W", "W", "W", "Si", "Si", "Si", "Si", "Si", "Si", "Si", "Si", "W", "W", "W", "W", "Si", "Si", "Si", "Si", "Si", "Si", "Si", "Si", "Tl", "Tl", "Tl", "Tl", "Tl", "Tl", "Tl", "Tl", "Tl", "Tl", "Tl", "Tl", "Tl", "Tl", "Tl", "Tl", "Tl", "Tl", "Tl", "Tl", "Tl", "Tl", "Tl", "Tl", "Tl", "Tl", "Tl", "Tl"], "positions_angstrom": [[-1.139, 1.958, 5.678], [1.091, 5.877, 5.678], [-5.648, 1.958, 5.678], [-3.418, 5.877, 5.678], [1.142, 3.285, 5.501], [3.372, 7.204, 5.501], [-3.366, 3.285, 5.501], [-1.136, 7.204, 5.501], [-3.421, 0.632, 5.5], [-1.191, 4.55, 5.5], [-7.93, 0.632, 5.5], [-5.7, 4.55, 5.5], [-4.509, 0.0, 7.82], [-2.279, 3.919, 7.82], [0.0, 0.0, 7.82], [2.23, 3.919, 7.82], [-2.253, 1.312, 7.82], [-0.023, 5.231, 7.82], [-6.762, 1.312, 7.82], [-4.531, 5.231, 7.82], [-0.026, 2.607, 7.82], [2.204, 6.526, 7.82], [-4.535, 2.607, 7.82], [-2.305, 6.526, 7.82], [-1.135, 1.955, 10.054], [1.084, 5.884, 10.049], [-5.646, 1.958, 10.052], [-3.418, 5.88, 10.056], [1.117, 3.272, 10.067], [3.347, 7.188, 10.087], [-3.394, 3.266, 10.084], [-1.166, 7.189, 10.086], [-3.396, 0.647, 10.093], [-1.168, 4.564, 10.078], [-7.899, 0.646, 10.085], [-5.67, 4.57, 10.08], [-0.055, 7.836, 12.296], [-2.284, 3.908, 12.282], [-4.551, 7.833, 12.296], [-6.789, 3.933, 12.263], [-2.234, 1.301, 12.342], [-0.032, 5.215, 12.311], [-6.763, 1.34, 12.332], [-4.532, 5.229, 12.342], [-0.007, 2.612, 12.302], [2.187, 6.529, 12.331], [-4.548, 2.618, 12.338], [-2.301, 6.505, 12.34], [0.733, 9.167, 15.044], [-2.421, 7.986, 15.05], [-5.12, 10.245, 15.079], [-2.988, 4.66, 15.105], [-1.852, 11.373, 15.123], [-8.73, 5.858, 15.083], [-5.55, 6.887, 15.073], [-6.891, 8.077, 18.059], [-1.08, 6.978, 18.176], [-3.692, 9.192, 18.17], [2.738, 11.451, 18.205], [-0.481, 10.335, 17.984], [-3.059, 12.547, 18.157], [-4.282, 5.813, 18.005], [1.438, 10.011, 21.015], [-1.775, 8.891, 21.015], [-4.366, 11.13, 21.015], [-2.399, 5.532, 21.015], [-1.152, 12.25, 21.015], [-8.203, 6.652, 21.015], [-4.989, 7.772, 21.015], [-6.924, 8.145, 23.774], [-1.12, 7.025, 23.774], [-3.71, 9.264, 23.774], [2.717, 11.504, 23.774], [-0.496, 10.384, 23.774], [-3.087, 12.623, 23.774], [-4.333, 5.906, 23.774]]}, "structure_relaxed_by_DFT": {"cell_angstrom": [[4.46, 7.838, 0.0], [-9.018, 0.0, 0.0], [0.0, 0.0, 29.274]], "elements": ["W", "W", "W", "W", "Si", "Si", "Si", "Si", "Si", "Si", "Si", "Si", "W", "W", "W", "W", "Si", "Si", "Si", "Si", "Si", "Si", "Si", "Si", "W", "W", "W", "W", "Si", "Si", "Si", "Si", "Si", "Si", "Si", "Si", "W", "W", "W", "W", "Si", "Si", "Si", "Si", "Si", "Si", "Si", "Si", "Tl", "Tl", "Tl", "Tl", "Tl", "Tl", "Tl", "Tl", "Tl", "Tl", "Tl", "Tl", "Tl", "Tl", "Tl", "Tl", "Tl", "Tl", "Tl", "Tl", "Tl", "Tl", "Tl", "Tl", "Tl", "Tl", "Tl", "Tl"], "positions_angstrom": [[-1.139, 1.958, 5.678], [1.091, 5.877, 5.678], [-5.648, 1.958, 5.678], [-3.418, 5.877, 5.678], [1.142, 3.285, 5.501], [3.372, 7.204, 5.501], [-3.366, 3.285, 5.501], [-1.136, 7.204, 5.501], [-3.421, 0.632, 5.5], [-1.191, 4.55, 5.5], [-7.93, 0.632, 5.5], [-5.7, 4.55, 5.5], [-4.509, 0.0, 7.82], [-2.279, 3.919, 7.82], [0.0, 0.0, 7.82], [2.23, 3.919, 7.82], [-2.253, 1.312, 7.82], [-0.023, 5.231, 7.82], [-6.762, 1.312, 7.82], [-4.531, 5.231, 7.82], [-0.026, 2.607, 7.82], [2.204, 6.526, 7.82], [-4.535, 2.607, 7.82], [-2.305, 6.526, 7.82], [-1.138, 1.956, 10.074], [1.084, 5.884, 10.07], [-5.65, 1.962, 10.063], [-3.418, 5.878, 10.065], [1.105, 3.267, 10.087], [3.337, 7.185, 10.129], [-3.404, 3.262, 10.101], [-1.175, 7.192, 10.117], [-3.39, 0.656, 10.129], [-1.162, 4.572, 10.097], [-7.893, 0.648, 10.117], [-5.662, 4.58, 10.089], [-0.063, 7.85, 12.304], [-2.289, 3.906, 12.267], [-4.547, 7.827, 12.304], [-6.782, 3.936, 12.237], [-2.228, 1.313, 12.409], [-0.029, 5.214, 12.356], [-6.763, 1.348, 12.384], [-4.537, 5.235, 12.365], [-0.013, 2.612, 12.362], [2.172, 6.523, 12.397], [-4.549, 2.618, 12.366], [-2.307, 6.501, 12.384], [0.778, 9.114, 15.018], [-2.392, 7.944, 15.038], [-5.122, 10.195, 15.082], [-3.048, 4.62, 15.051], [-1.836, 11.291, 15.054], [-8.737, 5.824, 15.081], [-5.566, 6.866, 15.042], [-6.887, 8.125, 17.937], [-1.028, 7.044, 18.026], [-3.674, 9.2, 18.008], [2.78, 11.526, 18.083], [-0.46, 10.374, 17.811], [-3.02, 12.555, 18.002], [-4.236, 5.857, 17.871], [1.45, 9.993, 20.74], [-1.763, 8.874, 20.74], [-4.354, 11.113, 20.74], [-2.387, 5.515, 20.74], [-1.14, 12.232, 20.74], [-8.191, 6.634, 20.74], [-4.977, 7.754, 20.74], [-6.912, 8.127, 23.499], [-1.108, 7.007, 23.499], [-3.698, 9.247, 23.499], [2.729, 11.486, 23.499], [-0.484, 10.366, 23.499], [-3.075, 12.606, 23.499], [-4.321, 5.888, 23.499]]}, "work_of_adhesion_is_capped": "The calculated work to part is larger than the metal's own work of cohesion, so the work of adhesion is the latter. The work to part is the interface's, and a margin of under about 0.1 J/m² doesn't settle which would break first.", "run_times": ["search of a film's placings with PET-MAD (76 atoms): 69 s on 16 vCPUs (AMD EPYC).", "r²SCAN+rVV10 relaxation of a slab, 5 runs (28 to 76 atoms): 41 to 141 s each on 16 vCPUs (AMD EPYC)."]}